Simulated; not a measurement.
{"series": "Ions by the loss of Cp from MoCpH(CO)ₙ, in the gas", "what_changes": "the number of CO ligands, n", "about": "These values are gathered from the members' own records, and the series may have further members that aren't given here. A pair of members is compared in the methods that have both. The methods disagree on it if two put it in opposite orders, each by more than any stated margin, and it's otherwise too close to tell if one is within that margin. Signs are counted likewise. A percentage is null where the mean size is within the margin. Agreement between methods doesn't show that they're right.", "quantities": [{"quantity": "the threshold at 0 K of dissociative attachment, with the electron on what is lost, in eV", "methods_and_checks": ["A threshold is the least energy that an electron has to bring for the parts at rest, with no barrier or resonance calculated, and a negative one means that the step gives out energy. Single points in PySCF, in a triple-zeta basis with diffuse functions (quadruple zeta for CCSD(T)), on ωB97X-D3(BJ) structures, with a shared spin–orbit shift and, unless the value is vertical, zero-point energy. A member may never have been made. Each ion has the lowest form that any start reached. Other isomers weren't searched for, and may lie lower. Thresholds of attachment aren't checked against measurements."], "members": [{"member": "e⁻ + MoCpH → MoH + Cp⁻", "note": "The quintet of MoCpH lies too close to its triplet to be sure of its spin.", "ωB97M-V": 1.35, "PBE0-D3(BJ)": 1.21, "r²SCAN-D4": 1.09, "B2GP-PLYP-D3(BJ)": 1.51, "CCSD(T)": 1.43}, {"member": "e⁻ + MoCpH(CO) → MoH(CO) + Cp⁻", "note": "CCSD(T) is unsure, since its triples move it by 0.76 eV for this value.", "ωB97M-V": 2.18, "PBE0-D3(BJ)": 2.16, "r²SCAN-D4": 2.13, "B2GP-PLYP-D3(BJ)": 2.61, "CCSD(T)": 2.44}, {"member": "e⁻ + MoCpH(CO)2 → MoH(CO)2 + Cp⁻", "note": "The triplet of MoCpH(CO)2 lies too close to its singlet to be sure of its spin.", "ωB97M-V": 2.57, "PBE0-D3(BJ)": 2.51, "r²SCAN-D4": 2.4, "B2GP-PLYP-D3(BJ)": 2.72}, {"member": "e⁻ + MoCpH(CO)3 → MoH(CO)3 + Cp⁻", "ωB97M-V": 3.25, "PBE0-D3(BJ)": 3.21, "r²SCAN-D4": 3.07, "B2GP-PLYP-D3(BJ)": 3.52}], "agreement": {"margin": 0.05, "all methods": {"on_each_member's_sign": {"agree": 4, "disagree": 0}, "on_each_pair's_order": {"agree": 6, "disagree": 0}}, "PBE0-D3(BJ) against ωB97M-V": {"on_each_member's_sign": {"agree": 4, "disagree": 0}, "on_each_pair's_order": {"agree": 6, "disagree": 0}, "mean_difference": -0.065, "mean_absolute_difference_as_percent_of_the_mean_size": 2.8, "mean_absolute_difference_in_changes_between_members_as_percent_of_their_mean_size": 6.2}, "r²SCAN-D4 against ωB97M-V": {"on_each_member's_sign": {"agree": 4, "disagree": 0}, "on_each_pair's_order": {"agree": 6, "disagree": 0}, "mean_difference": -0.165, "mean_absolute_difference_as_percent_of_the_mean_size": 7.1, "mean_absolute_difference_in_changes_between_members_as_percent_of_their_mean_size": 10.5}, "B2GP-PLYP-D3(BJ) against ωB97M-V": {"on_each_member's_sign": {"agree": 4, "disagree": 0}, "on_each_pair's_order": {"agree": 6, "disagree": 0}, "mean_difference": 0.253, "mean_absolute_difference_as_percent_of_the_mean_size": 10.8, "mean_absolute_difference_in_changes_between_members_as_percent_of_their_mean_size": 15.6}, "CCSD(T) against ωB97M-V": {"on_each_member's_sign": {"agree": 2, "disagree": 0}, "on_each_pair's_order": {"agree": 1, "disagree": 0}, "mean_difference": 0.17, "mean_absolute_difference_as_percent_of_the_mean_size": 9.6, "mean_absolute_difference_in_changes_between_members_as_percent_of_their_mean_size": 21.7}}}, {"quantity": "the threshold at 0 K of dissociative ionisation, in eV", "methods_and_checks": ["A threshold is the least energy that an electron has to bring for the parts at rest, with no barrier or resonance calculated, and a negative one means that the step gives out energy. Single points in PySCF, in a triple-zeta basis with diffuse functions (quadruple zeta for CCSD(T)), on ωB97X-D3(BJ) structures, with a shared spin–orbit shift and, unless the value is vertical, zero-point energy. A member may never have been made. Each ion has the lowest form that any start reached. Other isomers weren't searched for, and may lie lower. The check that follows covers only the members that are marked as within it. On 16 measured thresholds of dissociative ionisation (of halomethanes, three hydrides and three carbonyls), ωB97M-V is off by a mean of 0.25 eV (2.1%), which passes the limit of 3% that was set beforehand, as do its trends."], "members": [{"member": "e⁻ + MoCpH → MoH⁺ + Cp + 2 e⁻", "note": "CCSD(T) is unsure, since its triples move it by 0.64 eV for this value. The quintet of MoCpH lies too close to its triplet to be sure of its spin.", "ωB97M-V": 10.61, "PBE0-D3(BJ)": 10.65, "r²SCAN-D4": 10.69, "B2GP-PLYP-D3(BJ)": 10.9, "CCSD(T)": 10.89}, {"member": "e⁻ + MoCpH(CO) → MoH(CO)⁺ + Cp + 2 e⁻", "note": "ωB97M-V is 0.36 eV from CCSD(T) for this value, so the main value is unsure. CCSD(T) is unsure, since its triples move it by 0.93 eV for this value.", "ωB97M-V": 10.95, "PBE0-D3(BJ)": 11.0, "r²SCAN-D4": 11.02, "B2GP-PLYP-D3(BJ)": 11.45, "CCSD(T)": 11.31}, {"member": "e⁻ + MoCpH(CO)2 → MoH(CO)2⁺ + Cp + 2 e⁻", "note": "The triplet of MoCpH(CO)2 lies too close to its singlet to be sure of its spin. The quintet of MoH(CO)2⁺ lies too close to its triplet to be sure of its spin.", "ωB97M-V": 11.63, "PBE0-D3(BJ)": 11.75, "r²SCAN-D4": 11.74, "B2GP-PLYP-D3(BJ)": 12.19}, {"member": "e⁻ + MoCpH(CO)3 → MoH(CO)3⁺ + Cp + 2 e⁻", "ωB97M-V": 12.13, "PBE0-D3(BJ)": 12.17, "r²SCAN-D4": 12.14, "B2GP-PLYP-D3(BJ)": 12.59}], "agreement": {"margin": 0.05, "all methods": {"on_each_member's_sign": {"agree": 4, "disagree": 0}, "on_each_pair's_order": {"agree": 6, "disagree": 0}}, "PBE0-D3(BJ) against ωB97M-V": {"on_each_member's_sign": {"agree": 4, "disagree": 0}, "on_each_pair's_order": {"agree": 6, "disagree": 0}, "mean_difference": 0.0625, "mean_absolute_difference_as_percent_of_the_mean_size": 0.6, "mean_absolute_difference_in_changes_between_members_as_percent_of_their_mean_size": 4.8}, "r²SCAN-D4 against ωB97M-V": {"on_each_member's_sign": {"agree": 4, "disagree": 0}, "on_each_pair's_order": {"agree": 6, "disagree": 0}, "mean_difference": 0.0675, "mean_absolute_difference_as_percent_of_the_mean_size": 0.6, "mean_absolute_difference_in_changes_between_members_as_percent_of_their_mean_size": 5.9}, "B2GP-PLYP-D3(BJ) against ωB97M-V": {"on_each_member's_sign": {"agree": 4, "disagree": 0}, "on_each_pair's_order": {"agree": 6, "disagree": 0}, "mean_difference": 0.452, "mean_absolute_difference_as_percent_of_the_mean_size": 4.0, "mean_absolute_difference_in_changes_between_members_as_percent_of_their_mean_size": 16.2}, "CCSD(T) against ωB97M-V": {"on_each_member's_sign": {"agree": 2, "disagree": 0}, "on_each_pair's_order": {"agree": 1, "disagree": 0}, "mean_difference": 0.32, "mean_absolute_difference_as_percent_of_the_mean_size": 3.0, "mean_absolute_difference_in_changes_between_members_as_percent_of_their_mean_size": 23.5}}}, {"quantity": "the threshold at 0 K of dissociative attachment, with the electron on what remains, in eV", "methods_and_checks": ["A threshold is the least energy that an electron has to bring for the parts at rest, with no barrier or resonance calculated, and a negative one means that the step gives out energy. Single points in PySCF, in a triple-zeta basis with diffuse functions (quadruple zeta for CCSD(T)), on ωB97X-D3(BJ) structures, with a shared spin–orbit shift and, unless the value is vertical, zero-point energy. A member may never have been made. Each ion has the lowest form that any start reached. Other isomers weren't searched for, and may lie lower. Thresholds of attachment aren't checked against measurements."], "members": [{"member": "e⁻ + MoCpH → MoH⁻ + Cp", "note": "The methods disagree on the spin of MoH⁻: the septet is lower in PBE0-D3(BJ) and r²SCAN-D4, by up to 0.05 eV. The relaxed MoH⁻ is taken as the quintet in every method. The quintet of MoCpH lies too close to its triplet to be sure of its spin. Its own record has more doubts.", "ωB97M-V": 2.6, "PBE0-D3(BJ)": 2.59, "r²SCAN-D4": 2.42, "B2GP-PLYP-D3(BJ)": 2.93, "CCSD(T)": 2.67}, {"member": "e⁻ + MoCpH(CO) → MoH(CO)⁻ + Cp", "note": "The methods disagree on the spin of MoH(CO)⁻: the singlet is lower in B2GP-PLYP-D3(BJ), by up to 0.09 eV. The relaxed MoH(CO)⁻ is taken as the quintet in every method. CCSD(T) is unsure, since its triples move it by 0.63 eV for this value. Its own record has more doubts.", "ωB97M-V": 3.05, "PBE0-D3(BJ)": 2.82, "r²SCAN-D4": 2.68, "B2GP-PLYP-D3(BJ)": 3.55, "CCSD(T)": 3.18}, {"member": "e⁻ + MoCpH(CO)2 → MoH(CO)2⁻ + Cp", "note": "The methods disagree on the spin of MoH(CO)2⁻: the singlet is lower in B2GP-PLYP-D3(BJ), by up to 0.16 eV. The relaxed MoH(CO)2⁻ is taken as the triplet in every method. The triplet of MoCpH(CO)2 lies too close to its singlet to be sure of its spin.", "ωB97M-V": 2.83, "PBE0-D3(BJ)": 2.62, "r²SCAN-D4": 2.47, "B2GP-PLYP-D3(BJ)": 2.89}, {"member": "e⁻ + MoCpH(CO)3 → MoH(CO)3⁻ + Cp", "ωB97M-V": 2.26, "PBE0-D3(BJ)": 1.99, "r²SCAN-D4": 1.75, "B2GP-PLYP-D3(BJ)": 2.13}], "agreement": {"margin": 0.05, "all methods": {"on_each_member's_sign": {"agree": 4, "disagree": 0}, "on_each_pair's_order": {"agree": 5, "disagree": 0, "too_close_to_tell": 1}}, "PBE0-D3(BJ) against ωB97M-V": {"on_each_member's_sign": {"agree": 4, "disagree": 0}, "on_each_pair's_order": {"agree": 5, "disagree": 0, "too_close_to_tell": 1}, "mean_difference": -0.18, "mean_absolute_difference_as_percent_of_the_mean_size": 6.7, "mean_absolute_difference_in_changes_between_members_as_percent_of_their_mean_size": 30.8}, "r²SCAN-D4 against ωB97M-V": {"on_each_member's_sign": {"agree": 4, "disagree": 0}, "on_each_pair's_order": {"agree": 5, "disagree": 0, "too_close_to_tell": 1}, "mean_difference": -0.355, "mean_absolute_difference_as_percent_of_the_mean_size": 13.2, "mean_absolute_difference_in_changes_between_members_as_percent_of_their_mean_size": 38.5}, "B2GP-PLYP-D3(BJ) against ωB97M-V": {"on_each_member's_sign": {"agree": 4, "disagree": 0}, "on_each_pair's_order": {"agree": 5, "disagree": 0, "too_close_to_tell": 1}, "mean_difference": 0.19, "mean_absolute_difference_as_percent_of_the_mean_size": 9.5, "mean_absolute_difference_in_changes_between_members_as_percent_of_their_mean_size": 83.1}, "CCSD(T) against ωB97M-V": {"on_each_member's_sign": {"agree": 2, "disagree": 0}, "on_each_pair's_order": {"agree": 1, "disagree": 0}, "mean_difference": 0.1, "mean_absolute_difference_as_percent_of_the_mean_size": 3.5, "mean_absolute_difference_in_changes_between_members_as_percent_of_their_mean_size": 13.3}}}]}